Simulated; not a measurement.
{"formula": "K2SrAcO4", "space_group": "P2/m", "property": "relaxed structure and formation energy", "method": {"name": "r²SCAN", "program": "our DFT code", "known_error": "On oxides and halides in our tests, it missed measured formation enthalpies by 0.07 eV per atom and volumes by 1% on average."}, "notes": ["A learned potential took the relaxation's first steps, and DFT finished it. No distortion of lower symmetry was looked for, except any that an order of spins or orbitals brings, so the crystal may be unstable against one.", "The values with spin–orbit coupling rest on a further run, with no atom moved and the spins started along c. All the others leave it out. In our tests on six compounds, our DFT code and VASP differed by 0.01 eV per atom on average in the coupling's effect on the formation energy.", "The hull is built from a list of measured and predicted phases of these elements, in the same method. Most of those were relaxed by a learned potential and then loosely by DFT, which in a few left the potential's cell as it was.", "The states at the Fermi level are averaged over about 0.1 eV.", "A label such as K1 counts that element's sites, in the structure's order.", "The formation energy is relative to bcc K, fcc Sr (ferromagnetic in r²SCAN, unlike the real metal; the moments lower that metal by about 8 meV per Sr atom), fcc Ac and O₂ molecules.", "Our list of phases has no other structure of this formula, so none was compared.", "Actinium has no stable isotope, so this crystal is radioactive.", "r²SCAN can give a metal moments that are too large, or that the real one lacks, and can choose the wrong order."], "caution": "Some of these results are doubtful; see the notes after them.", "structure": {"cell": {"a": 6.426, "b": 3.817, "c": 6.577, "beta": 107.89}, "sites": [["K", "1a", 0, 0, 0], ["K", "1e", 0.5, 0.5, 0], ["Sr", "1f", 0, 0.5, 0.5], ["Ac", "1g", 0.5, 0, 0.5], ["O", "2m", 0.2481, 0, 0.7035], ["O", "2n", 0.27, 0.5, 0.2958]], "relaxed_in": "r²SCAN", "before_relaxation": {"source": "a calculated one from the Alexandria database", "space_group": "P2/m", "cell": {"a": 6.497, "b": 3.827, "c": 6.683, "beta": 108.21}, "sites": [["K", "1a", 0, 0, 0], ["K", "1e", 0.5, 0.5, 0], ["Sr", "1f", 0, 0.5, 0.5], ["Ac", "1g", 0.5, 0, 0.5], ["O", "2m", 0.2486, 0, 0.7004], ["O", "2n", 0.2723, 0.5, 0.2966]]}}, "values": {"formation_energy_eV_per_atom": -2.357, "energy_above_hull_meV_per_atom": 70, "cohesive_energy_eV_per_atom": 4.65, "band_gap_eV": 0.0, "states_at_fermi_level_per_eV_per_atom": 0.47, "unenhanced_sommerfeld_coefficient_mJ_per_K2_per_mol_of_atoms": 1.1, "density_g_per_cm3": 4.94, "volume_Å3_per_atom": 19.19, "magnetic_order": "ferromagnetic", "kind_of_order_is_decided_in_this_method": false, "net_moment_μB_per_formula_unit": 1.0, "formation_energy_with_spin_orbit_eV_per_atom": -2.373, "band_gap_with_spin_orbit_eV": 0.0, "states_at_fermi_level_with_spin_orbit_per_eV_per_atom": 0.39, "dimensions_of_bonding": 3, "is_polar": false, "nearest_neighbours_Å": {"Ac–O": 2.4, "Sr–O": 2.5, "K–O": 2.78}, "neighbours": {"K1": "6 O (2 at 2.87 and 4 at 2.89 Å) [KO₆ octahedron, angles 83 to 97°]", "K2": "6 O (2 at 2.78 and 4 at 2.85 Å) [KO₆ octahedron, angles 80 to 100°]", "Sr": "6 O (2 at 2.50 and 4 at 2.58 Å) [SrO₆ octahedron, angles 82 to 98°]", "Ac": "6 O (2 at 2.40 and 4 at 2.53 Å) [AcO₆ octahedron, angles 82 to 98°]", "O1": "1 Ac at 2.40 Å, 2 Sr at 2.58 Å and 3 K (2 at 2.85 and 1 at 2.87 Å)", "O2": "1 Sr at 2.50 Å, 2 Ac at 2.53 Å and 3 K (1 at 2.78 and 2 at 2.89 Å)"}, "shortest_distances_of_other_pairs_Å": {"K–K": 3.74, "Sr–Ac": 3.74, "K–Sr": 3.8, "K–Ac": 3.8, "Sr–Sr": 3.82, "Ac–Ac": 3.82}, "lowest_mixture_of_other_formulas": [{"formula": "KAcO2", "space_group": "R-3m", "share_of_atoms": 0.5, "formation_energy_eV_per_atom": -2.775, "structure_is_by_analogy": true}, {"formula": "K2O2", "space_group": "Cmce", "share_of_atoms": 0.25, "formation_energy_eV_per_atom": -1.18, "structure_is_from": "the Materials Project"}, {"formula": "SrO", "space_group": "Fm-3m", "share_of_atoms": 0.25, "formation_energy_eV_per_atom": -2.976, "structure_is_from": "the Materials Project"}], "energy_above_that_mixture_meV_per_atom": 70}, "notes_on_the_results": {"notes": ["Through its 6 O, Sr shares edges with 2 Sr and 4 Ac. Through its 6 O, Ac shares edges with 4 Sr and 2 Ac. That count leaves out K.", "The magnetic order is undecided, since the lowest states are too close to rank with confidence.", "The crystal's carriers and moments are those of holes in its anions' p bands. A functional without exact exchange spreads such holes too far, and so can a hybrid on the same symmetric structure. A real crystal would probably trap them, on single anions or in bonds between two, and not be a magnetic metal."]}, "run_times": {"relaxation_and_ground_state": ["The learned potential PET-MAD, first guess at the structure, which DFT may not use (8 atoms): 11 s on 4 vCPUs (AMD EPYC).", "Our DFT code, r²SCAN single point, 8 runs (8 atoms): from 16 s (120 k-points, light settings) to 3.2 min (120 k-points, spin-polarised, light settings) on 4 vCPUs, summing to 6.3 min.", "Our DFT code, r²SCAN single point, 19 runs (spin-polarised): from 6 s (16 atoms, 60 k-points, light settings) to 1.8 min (16 atoms, 320 k-points) on 16 vCPUs (Intel Xeon), summing to 9.5 min.", "Our DFT code, r²SCAN relaxation, 2 runs (spin-polarised): 74 s (8 atoms, 250 k-points, 7 steps) and 6.2 min (16 atoms, 320 k-points, 4 steps) on 16 vCPUs (Intel Xeon).", "Our DFT code, r²SCAN single point with band energies, 2 runs (8 atoms, 640 k-points, spin-polarised): 46 s (bands at 10 k-points) and 73 s (bands at 414 k-points) on 16 vCPUs (Intel Xeon).", "Our DFT code, r²SCAN single point with density of states (8 atoms, 128 k-points, 1,024-point k-mesh for the density of states, spin-polarised): 30 s on 16 vCPUs (Intel Xeon).", "Our DFT code, r²SCAN+SOC single point with density of states (8 atoms, 128 k-points, 1,024-point k-mesh for the density of states): 2.7 min on 16 vCPUs (Intel Xeon).", "Together these used 6.3 vCPU-hours."]}}